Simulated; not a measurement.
{"formula": "Cu2MgSiSeS3", "space_group": "Cm", "property": "point defect", "of": {"defect": "S on Se's site"}, "method": {"name": "r²SCAN supercell at one k-point, searched from several starting structures in PBEsol, corrected for its size, and set against HSE06's band edges", "program": "VASP 6.6.1, with our DFT code for the band edges and the permittivity, and pydefect 0.10.1 for the correction"}, "notes": ["Charges from +2 to −2 were calculated, in a supercell of 48 atoms whose images lie 10.1 Å apart. There, at one mean-value k-point, away from Γ, VASP relaxed 16 defect structures with PBEsol, and then, with r²SCAN, the best at each charge that the defect held. A relaxation stops, often at its first step in the second functional, once it is predicted to gain under 4 meV more in the first or 8 meV in the second, and that gain is counted. One that runs out of steps may have up to 50 meV left. The size correction (after Kumagai and Oba) uses a static permittivity of 8.4 to 8.6 by axis.", "An electron that might trap itself beside it wasn't sought. Only the nearest neighbours are listed, so longer bonds may be left out. HSE06 often makes so wide a gap too narrow, by a few tenths of an eV or, in the widest, by over 2 eV, so levels may lie further from one edge or both than is given, and one just inside the true gap may be missed. The edges' error also passes into the formation energies of charged states, and of those with a shallow or localised carrier.", "The remaining notes are on the crystal's structure and ground state.", "r²SCAN puts Cu's and Ag's filled d levels too high, so such a compound's gap is typically 0.6 to 1.1 eV too narrow, and can close."], "structure": {"cell": {"a": 7.73, "b": 7.718, "c": 6.441, "beta": 126.28}, "sites": [["Cu", "4b", 0, 0.236, 0], ["Mg", "2a", 0.4921, 0, 0.4727], ["Si", "2a", 0.9837, 0, 0.4826], ["Se", "2a", 0.3494, 0, 0.746], ["S", "2a", 0.8867, 0, 0.7336], ["S", "4b", 0.3639, 0.2769, 0.234]], "relaxed_in": "r²SCAN", "starting_structure": "a calculated one from the Open Quantum Materials Database"}, "values": {"host_band_gap_eV": 2.69, "stable_charges": [0], "transition_levels": [], "formation_energy_with_fermi_level_at_valence_band_top_eV": {"0": -0.05, "-1": 3.0, "-2": 5.6}, "formation_energy_with_fermi_level_in_mid_gap_eV": -0.05, "growth_for_these_energies": {"favours_the_defect": "most", "chemical_potentials_from_elements_at_0_K_eV": {"S": -0.85, "Se": -0.5}, "in_equilibrium_with": ["the phases into which the crystal would decompose, in its place", "solid Cu₃SiS₄ from Alexandria", "solid Cu₃SiSe₄ from OQMD"]}}, "ground_state": {"method": "r²SCAN", "program": "our DFT code", "energy_above_hull_meV_per_atom": 15, "magnetic_order": "none"}, "notes_on_the_results": {"notes": ["Aligned by the mean electrostatic potential, HSE06's valence-band top lies 0.72 eV below r²SCAN's, and its conduction-band bottom 0.07 eV above r²SCAN's, whose gap is 1.89 eV with the supercell's settings. Unless it is said below, a deep level stays put while those edges move, so its depth changes by that edge's shift.", "The defect is neutral at every Fermi level, with no level in the gap. No negative state was found to be stable in the gap (though the crossing (0/−2) lies only 0.14 eV inside the conduction band).", "At a charge of 0, it has 1 Si at 2.14 Å, 2 Cu at 2.32 Å and 1 Mg at 2.47 Å, where Se had 1 Si at 2.28 Å, 2 Cu at 2.44 Å and 1 Mg at 2.57 Å.", "At a charge of −2 it or the atoms near it can rearrange, but the best such structure that was found misses being stable by 0.28 eV where it comes nearest: it has 1 Si at 2.15 Å, 2 Cu at 2.31 Å and 1 Mg at 2.71 Å, where Se had 1 Si at 2.28 Å, 2 Cu at 2.44 Å and 1 Mg at 2.57 Å, and one Si atom has moved 0.8 Å towards the defect's site.", "These energies put the crystal 15 meV per atom above its competing phases of other formulas, which is within the functional's error, so it is taken as level with them, which narrows the chemical potentials' range or fixes them.", "When neutral it costs about nothing, so it mixes freely with the host."], "on_the_method": {"known_error": "This sort of defect wasn't checked systematically, but donors' levels deeper than 0.1 eV were 0.4 eV from measured ones on average, and anion vacancies' 0.6 eV; formation energies were 0.5 eV off for Schottky and Frenkel pairs, nearly all in halides, and a like calculation of neutral oxygen vacancies was 0.8 eV off."}}, "run_times": {"this_property": ["Our DFT code, r²SCAN single point (8 atoms, 60 k-points): 10 s on 4 vCPUs (AMD EPYC).", "Our DFT code, HSE06 single point with band energies (8 atoms, 60 k-points, bands at 3 k-points): 53 s on 16 vCPUs (AMD EPYC).", "Our DFT code, r²SCAN single point with band energies (8 atoms, 128 k-points, bands at 4 k-points): 16 s on 4 vCPUs (AMD EPYC).", "Our DFT code, r²SCAN DFPT Γ-point phonons, permittivity and Born charges with their ground state (8 atoms, 100 k-points, further k-points of its own for the field's response): 38 s on 16 vCPUs (AMD EPYC).", "pydefect, finite-size charge corrections, 15 runs: 2 s each on 4 vCPUs (AMD EPYC), summing to 30 s.", "Its runs, timed or not, include those on the perfect crystal, and any on an element, but not those behind its hull of competing phases."]}}